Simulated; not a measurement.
{"material": "amorphous SiO₂/largely crystalline HfO₂ with an oxide layer of 50% Li and 50% P", "family": "dipole layers between amorphous silica and largely crystalline hafnia", "design": {"dopant": "Li", "codopant": "P", "share": 50}, "added_cations_1e14_per_cm2": {"Li": 3.63, "P": 3.63}, "method": "Learned potentials made this structure. NEP89 quenched the two films, and PET-MAD relaxed them, and then, with every mass set to 25 u, melted the middle of the stack at 5000 K, held it at 3200 K for 4.5 ps, cooled it to 1400 K in 9 ps and then to 100 K, and relaxed it. r²SCAN at 500 eV (PAW, Γ point, dipole correction) then relaxed it for up to 12 steps, towards 0.12 eV/Å. Atoms tagged 0 stayed where the potentials put them, and those tagged 2 moved as one body. The undoped stacks' and crystalline oxides' values were calculated beforehand in the DFT code, with the same PAW files. A threshold shift is the vacuum step of a blank, which is the same stack with a layer of HfO₂, less this stack's. In trials with P alone, no chain of bonds joined the silica to the hafnia in 3 of 16 cells. The shift of such a cell is that of two separate faces with the oxide between them, and not of a bonded gate stack.", "check_against_measurements": "This method missed its check: for six elements, differences between mean shifts were 0.32 V off, where 0.25 was allowed and predicting no change gives 0.44. That supports a large change's direction, and not its size. The other quantities are unchecked. No measured shift was compared for Li. No measured shift was compared for P.", "limits": "There is no silicon channel, gate metal or fixed charge, and the layer was put at the interface by hand. The potentials have no explicit long-range electrostatics. PET-MAD's energies favour large dipoles more than r²SCAN's do, so it probably exaggerates differences between layers. The slab's free faces can set its gap. The melt's height is fixed by an assumed volume for each oxide, which the added thickness mostly repeats.", "note": "This is one small glass. Its step scatters from glass to glass by 0.6 to 1.2 V, depending on the layer, so only the mean of many is a prediction. A state's shares are as the DFT code divides it among the atoms, and another division would give other shares.", "zero_of_the_shifts": "The blank only adds HfO₂ to HfO₂, which should shift nothing, yet its vacuum step lies 0.26 ± 0.05 V from that of the stack with no layer, for an unknown cause. So the zero of these shifts is unsure by about that much, and those from the blank were mostly more negative than the measured ones.", "threshold_shift_of_all_cells_V": {"mean": -0.717, "standard_error": 0.1, "cells": 127, "mean_from_the_stack_with_no_layer": -0.445}, "r2SCAN": {"vacuum_step_hafnia_less_silica_eV": 0.428, "slab_gap_eV": 3.748, "highest_filled_state_shares": {"Si": 0.0, "O": 0.96, "Hf": 0.04, "P": 0.0, "Li": 0.0}, "lowest_empty_state_shares": {"Si": 0.26, "O": 0.71, "Hf": 0.01, "P": 0.0, "Li": 0.02}, "threshold_shift_V": -2.281, "largest_force_left_eV_per_angstrom": 0.087, "dopants": {"Li": {"effective_coordination_number": 3.08, "oxygen_bond_angstrom": 1.934, "share_of_its_oxygens_on_Si": 0.36, "share_of_its_oxygens_on_Hf": 0.73}, "P": {"effective_coordination_number": 3.93, "oxygen_bond_angstrom": 1.535, "share_of_its_oxygens_on_Si": 0.07, "share_of_its_oxygens_on_Hf": 0.73}}, "Si_O_Si_bridges": 45, "oxygens_on_one_Si": 6, "O_O_bonds": 0}, "structure_from_the_learned_potentials": {"cell_angstrom": [10.5, 10.5, 29.0], "elements": "Si Si Si O O O O O Si O O O O O O O O O Si O Si O O O Si O O O O O Si O Si O O Si Si O Si Si Si O O O Si O O O Si O O Si O Si Si O O O O O O O O Si O O O Si Si O Si Si Hf O O Hf Hf O Hf O O O O O O Hf O Hf O Hf Hf O O Hf Hf O O O O Hf O O Hf O O O O Hf Hf Hf O Hf O O O O O Hf O O O O O Hf O Hf Hf O Hf O O O Hf O Hf O O O O O Hf O O O O O P O O O P O O O P O Li Li O Li P Li O O", "tags": "10100011001001011011010010101011010110001111011001101101000110010101100012212221222112122222121212221112112111221111212111212122111122222121112111111111111111111111", "positions_angstrom": [[4.627, 7.053, 11.081], [5.356, 6.507, 5.913], [5.485, 1.758, 9.289], [4.18, 5.397, 5.752], [1.628, 4.806, 5.68], [1.114, 8.47, 7.847], [4.569, 2.646, 10.301], [5.594, 1.877, 12.519], [8.049, 5.33, 6.124], [6.78, 2.412, 8.577], [0.522, 6.175, 17.73], [6.089, 2.103, 6.06], [2.906, 4.525, 7.976], [4.296, 4.075, 12.671], [0.042, 10.028, 6.048], [8.116, 3.049, 11.217], [4.109, 6.337, 14.161], [6.75, 5.894, 5.319], [3.016, 5.577, 9.251], [5.673, 7.154, 12.258], [1.043, 8.726, 6.254], [5.385, 7.993, 9.897], [2.514, 9.02, 5.695], [9.442, 9.755, 8.381], [0.073, 1.666, 9.598], [4.476, 9.098, 7.599], [3.221, 7.853, 11.34], [7.927, 3.803, 6.633], [1.926, 9.821, 12.43], [8.487, 1.21, 6.83], [9.294, 4.046, 10.686], [1.212, 1.182, 10.634], [0.017, 8.71, 9.004], [10.126, 4.914, 11.796], [3.513, 2.834, 6.039], [1.714, 0.902, 12.149], [7.867, 1.429, 11.015], [0.571, 7.324, 5.594], [4.574, 1.642, 6.412], [4.758, 7.742, 8.433], [4.341, 2.65, 11.938], [9.173, 0.994, 10.153], [6.461, 0.789, 10.278], [5.787, 9.64, 12.953], [0.358, 5.767, 6.033], [10.406, 3.243, 9.82], [0.926, 9.075, 10.268], [5.62, 6.753, 7.495], [9.351, 6.058, 8.559], [1.696, 5.511, 10.219], [8.668, 5.07, 9.626], [4.083, 9.208, 6.018], [4.265, 5.607, 10.363], [1.076, 5.673, 11.736], [9.804, 0.37, 7.252], [9.678, 7.393, 9.393], [4.896, 7.964, 5.293], [0.142, 5.61, 7.654], [4.504, 1.344, 8.017], [7.801, 0.71, 12.477], [1.979, 5.062, 12.916], [0.369, 1.413, 7.957], [4.37, 0.25, 5.594], [3.418, 4.958, 13.737], [9.456, 5.36, 5.298], [0.833, 7.252, 12.093], [3.315, 7.041, 8.599], [1.745, 8.486, 11.539], [6.312, 0.635, 13.227], [8.207, 6.273, 7.445], [3.06, 4.377, 6.352], [7.349, 2.369, 7.041], [8.147, 6.967, 19.217], [9.889, 5.139, 23.65], [6.392, 7.946, 23.706], [8.038, 0.295, 19.356], [1.143, 9.097, 23.275], [9.891, 10.389, 23.651], [8.14, 3.846, 23.279], [9.704, 0.274, 14.972], [1.141, 7.627, 21.884], [1.139, 5.103, 21.692], [2.89, 5.139, 23.646], [0.687, 1.419, 13.325], [2.356, 7.362, 16.517], [2.891, 1.263, 22.176], [7.179, 4.763, 15.981], [8.143, 9.096, 23.279], [6.388, 2.696, 23.707], [6.39, 1.26, 22.181], [1.14, 3.847, 23.274], [8.139, 2.376, 21.893], [6.524, 0.387, 17.657], [2.892, 6.513, 22.176], [0.044, 2.462, 17.88], [4.649, 10.352, 21.693], [6.374, 1.198, 20.049], [2.892, 7.949, 23.701], [4.646, 5.103, 21.694], [4.641, 3.847, 23.276], [3.051, 4.116, 15.083], [4.484, 3.223, 19.055], [0.933, 5.184, 19.442], [8.142, 7.626, 21.89], [8.099, 8.868, 19.181], [9.287, 3.89, 17.032], [8.14, 5.1, 21.696], [4.633, 5.168, 19.515], [3.491, 3.59, 16.971], [5.111, 10.356, 16.202], [4.644, 7.627, 21.888], [9.889, 1.261, 22.179], [0.212, 8.393, 16.487], [1.589, 8.832, 18.814], [0.536, 2.316, 15.656], [10.371, 3.552, 19.504], [8.14, 10.351, 21.696], [5.58, 7.92, 14.214], [6.39, 5.137, 23.653], [6.82, 9.286, 15.596], [6.356, 6.291, 19.866], [4.289, 5.287, 17.557], [1.139, 10.352, 21.692], [2.067, 9.392, 16.938], [9.894, 7.948, 23.702], [4.668, 1.2, 18.927], [4.645, 9.097, 23.277], [1.139, 2.376, 21.885], [1.271, 10.491, 19.654], [3.9, 9.973, 17.809], [8.974, 1.038, 17.661], [4.347, 1.778, 16.897], [6.392, 6.51, 22.18], [4.642, 2.378, 21.887], [9.89, 6.512, 22.178], [6.391, 10.387, 23.655], [2.892, 10.39, 23.645], [1.768, 3.721, 17.878], [2.889, 2.699, 23.7], [2.853, 5.907, 19.962], [7.961, 0.476, 15.994], [2.955, 1.035, 20.02], [9.891, 2.698, 23.704], [9.866, 6.414, 20.04], [3.04, 1.775, 12.311], [7.651, 6.855, 14.626], [8.495, 3.833, 15.727], [8.066, 6.704, 17.217], [1.246, 0.773, 17.807], [9.218, 4.345, 14.527], [0.832, 6.98, 16.457], [1.706, 0.103, 15.236], [6.188, 1.002, 14.791], [0.495, 6.182, 15.224], [7.198, 6.36, 16.001], [9.922, 0.871, 19.996], [6.288, 9.149, 11.204], [0.7, 4.26, 14.912], [7.919, 2.455, 15.545], [3.952, 6.542, 16.174], [0.546, 1.013, 14.858], [9.439, 6.182, 14.129], [4.154, 8.977, 15.181], [5.79, 6.879, 16.142]]}, "structure_after_r2SCAN": {"cell_angstrom": [10.5, 10.5, 29.0], "elements": "Si Si Si O O O O O Si O O O O O O O O O Si O Si O O O Si O O O O O Si O Si O O Si Si O Si Si Si O O O Si O O O Si O O Si O Si Si O O O O O O O O Si O O O Si Si O Si Si Hf O O Hf Hf O Hf O O O O O O Hf O Hf O Hf Hf O O Hf Hf O O O O Hf O O Hf O O O O Hf Hf Hf O Hf O O O O O Hf O O O O O Hf O Hf Hf O Hf O O O Hf O Hf O O O O O Hf O O O O O P O O O P O O O P O Li Li O Li P Li O O", "tags": "10100011001001011011010010101011010110001111011001101101000110010101100012212221222112122222121212221112112111221111212111212122111122222121112111111111111111111111", "positions_angstrom": [[4.708, 6.927, 11.047], [5.356, 6.507, 5.913], [5.504, 1.72, 9.285], [4.18, 5.397, 5.752], [1.628, 4.806, 5.68], [1.114, 8.47, 7.847], [4.568, 2.57, 10.291], [5.524, 1.675, 12.472], [8.049, 5.33, 6.124], [6.78, 2.412, 8.577], [0.479, 5.877, 17.655], [6.089, 2.103, 6.06], [2.906, 4.525, 7.976], [4.374, 3.984, 12.623], [0.042, 10.028, 6.048], [8.119, 3.009, 11.204], [4.074, 6.195, 14.056], [6.75, 5.894, 5.319], [3.027, 5.566, 9.243], [5.79, 6.947, 12.189], [1.043, 8.726, 6.254], [5.43, 7.932, 9.88], [2.514, 9.02, 5.695], [9.442, 9.755, 8.381], [0.1, 1.638, 9.605], [4.476, 9.098, 7.599], [3.301, 7.713, 11.314], [7.927, 3.803, 6.633], [2.132, 9.749, 12.323], [8.487, 1.21, 6.83], [9.302, 4.016, 10.695], [1.275, 1.073, 10.545], [0.017, 8.71, 9.004], [10.113, 4.927, 11.784], [3.513, 2.834, 6.039], [1.745, 0.796, 12.075], [7.882, 1.382, 11.011], [0.571, 7.324, 5.594], [4.574, 1.642, 6.412], [4.758, 7.742, 8.433], [4.333, 2.554, 11.92], [9.209, 0.962, 10.168], [6.502, 0.75, 10.227], [5.834, 9.442, 12.825], [0.358, 5.767, 6.033], [10.454, 3.205, 9.887], [0.956, 8.966, 10.275], [5.62, 6.753, 7.495], [9.351, 6.058, 8.559], [1.709, 5.495, 10.203], [8.703, 5.021, 9.596], [4.083, 9.208, 6.018], [4.32, 5.519, 10.275], [1.105, 5.611, 11.733], [9.804, 0.37, 7.252], [9.647, 7.404, 9.376], [4.896, 7.964, 5.293], [0.142, 5.61, 7.654], [4.504, 1.344, 8.017], [7.786, 0.625, 12.446], [1.993, 4.872, 12.839], [0.369, 1.413, 7.957], [4.37, 0.25, 5.594], [3.422, 4.797, 13.681], [9.456, 5.36, 5.298], [0.933, 7.186, 12.129], [3.315, 7.041, 8.599], [1.845, 8.388, 11.514], [6.28, 0.445, 13.156], [8.207, 6.273, 7.445], [3.06, 4.377, 6.352], [7.349, 2.369, 7.041], [7.971, 6.579, 19.226], [9.708, 4.614, 23.58], [6.211, 7.421, 23.635], [7.866, -0.099, 19.239], [0.962, 8.572, 23.204], [9.71, 9.864, 23.581], [7.959, 3.321, 23.209], [9.657, -0.027, 14.863], [0.96, 7.102, 21.814], [0.958, 4.578, 21.622], [2.709, 4.614, 23.576], [0.603, 1.135, 13.197], [2.297, 7.086, 16.425], [2.71, 0.738, 22.106], [7.124, 4.433, 15.779], [7.962, 8.571, 23.209], [6.207, 2.171, 23.636], [6.209, 0.735, 22.111], [0.959, 3.322, 23.204], [7.957, 1.85, 21.822], [6.459, 0.049, 17.535], [2.711, 5.988, 22.106], [-0.046, 2.146, 17.694], [4.468, 9.827, 21.623], [6.172, 0.72, 19.966], [2.711, 7.424, 23.631], [4.465, 4.578, 21.624], [4.46, 3.322, 23.206], [3.074, 3.908, 14.995], [4.312, 2.856, 18.969], [0.794, 4.797, 19.344], [7.96, 7.101, 21.82], [7.934, 8.476, 19.069], [9.237, 3.602, 16.842], [7.959, 4.575, 21.626], [4.478, 4.779, 19.471], [3.422, 3.299, 16.885], [5.028, 10.111, 16.123], [4.462, 7.102, 21.818], [9.708, 0.736, 22.108], [0.128, 8.071, 16.376], [1.46, 8.505, 18.718], [0.51, 2.026, 15.511], [10.274, 3.122, 19.362], [7.959, 9.826, 21.626], [5.603, 7.718, 14.156], [6.209, 4.612, 23.583], [6.776, 9.018, 15.447], [6.194, 5.86, 19.834], [4.23, 4.974, 17.505], [0.958, 9.827, 21.622], [1.95, 9.107, 16.867], [9.713, 7.423, 23.632], [4.472, 0.836, 18.881], [4.463, 8.572, 23.206], [0.958, 1.851, 21.814], [1.067, 10.126, 19.589], [3.799, 9.654, 17.701], [8.861, 0.744, 17.573], [4.223, 1.46, 16.805], [6.211, 5.985, 22.11], [4.46, 1.852, 21.816], [9.709, 5.987, 22.107], [6.21, 9.862, 23.584], [2.711, 9.864, 23.574], [1.673, 3.413, 17.734], [2.708, 2.174, 23.63], [2.686, 5.487, 19.901], [7.906, 0.19, 15.886], [2.781, 0.622, 19.949], [9.71, 2.173, 23.633], [9.699, 5.957, 19.954], [2.961, 1.803, 12.31], [7.721, 6.6, 14.636], [8.459, 3.538, 15.53], [7.945, 6.251, 17.235], [1.108, 0.428, 17.721], [9.19, 4.062, 14.339], [0.782, 6.673, 16.378], [1.649, -0.198, 15.108], [6.106, 0.761, 14.725], [0.466, 5.863, 15.147], [7.167, 6.028, 15.935], [9.713, 0.392, 19.952], [6.472, 8.925, 11.172], [0.659, 3.986, 14.784], [7.935, 2.141, 15.332], [3.915, 6.272, 16.127], [0.492, 0.712, 14.731], [9.416, 5.918, 14.054], [4.143, 8.735, 15.043], [5.759, 6.563, 16.029]]}, "run_times": ["melt and quench of 2 cells with the learned potential PET-MAD, 64 runs (164 atoms): 2,331 to 5,961 s each on 4 vCPUs (AMD EPYC, Intel Xeon).", "r²SCAN relaxation, 128 runs (164 atoms): 110 to 1,378 s each on 16 vCPUs (AMD EPYC, Intel Xeon).", "HSE06 single point, 4 runs (164 atoms): 411 to 694 s each on 16 vCPUs (AMD EPYC, Intel Xeon)."]}